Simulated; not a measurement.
{"formula": "TaCoIrPt", "space_group": "Pmmm", "property": "plasma frequency and Fermi velocity", "method": {"name": "r²SCAN", "program": "The DFT code and BoltzTraP2 26.3.1", "known_error": "In our tests on 28 metals, its plasma frequencies missed the measured ones by 13% in the median and were mostly too high, most of all in the magnets Fe and FeSn, at 1.7 and 2.6 times the measured."}, "notes": ["BoltzTraP2 interpolated the bands from 1956 irreducible k-points. The sums over the Fermi surface are at 300 K, without spin–orbit coupling. The plasma frequency is Drude's, unscreened. All electrons are taken to have one mean free path λ, which isn't calculated. Correlations that make electrons heavier are left out.", "These are the figures of the magnetic order that is given, and can change much with that order.", "The remaining notes are on the crystal's structure and ground state.", "r²SCAN puts the magnetic metals Cr, Fe and Co too low in energy beside many of their compounds, so one that has been made can seem unstable, most of all where that element is among its competing phases.", "r²SCAN can give a metal moments that are too large, or that the real one lacks, and can choose the wrong order."], "structure": {"cell": {"a": 3.82, "b": 3.815, "c": 3.928}, "sites": [["Ta", "1a", 0, 0, 0], ["Co", "1d", 0.5, 0, 0.5], ["Ir", "1f", 0.5, 0.5, 0], ["Pt", "1g", 0, 0.5, 0.5]], "relaxed_in": "r²SCAN", "starting_structure": "a calculated one from the Alexandria database"}, "values": {"plasma_frequency_eV": 3.19, "rms_fermi_velocity_1e5_m_per_s": 4.33, "resistivity_times_mean_free_path_1e-16_ohm_m2": 26.6, "lowest_plasma_frequency_eV": 2.17, "highest_plasma_frequency_eV": 3.68, "resistivity_times_mean_free_path_along_best_axis_1e-16_ohm_m2": 20.1, "resistivity_times_mean_free_path_along_worst_axis_1e-16_ohm_m2": 52.0}, "ground_state": {"method": "r²SCAN", "program": "dft", "energy_above_hull_meV_per_atom": 25, "magnetic_order": "antiferromagnetic"}, "notes_on_the_results": {"notes": ["The plasma frequency is 3.68 eV along a, 3.51 along c and 2.17 along b, with a root mean square of 3.19. On their own k-mesh, these sums have 0.30 states per eV and atom at the Fermi level.", "The resistivity times λ is 20.1 × 10⁻¹⁶ Ω m² along a, 22.9 along c and 52.0 along b, with a harmonic mean of 26.6."]}, "run_times": {"this_property": ["r²SCAN single point with band energies, 10 runs (8 atoms, 800 k-points, spin-polarised): from 20 s (bands at 300 k-points) to 32 s (bands at 320 k-points) on 16 vCPUs (AMD EPYC), summing to 4.3 min.", "BoltzTraP2, band interpolation and Boltzmann transport, 4 runs (8 atoms, 14 bands): from 9 s (300 irreducible k-points) to 32 s (1,956 irreducible k-points) on 4 vCPUs (AMD EPYC), summing to 65 s.", "Together these used 73 vCPU-minutes."]}}